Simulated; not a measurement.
{"formula": "NiCr2PaO8", "space_group": "I-4m2", "property": "magnetic ground state among collinear orders", "method": {"name": "r²SCAN+U (U = 2.4 eV on Ni and 1 eV on Cr)", "program": "dft", "known_error": "On oxides and halides with a U in our tests, it told rightly whether a magnet has a net moment or is an antiferromagnet in 158 of 184, missed measured ordered moments by 0.3 μB on average, and gave an order to 10 of 11 that really have none."}, "notes": ["The moments are spins alone, and a site's is that within a sphere whose radius is about 0.4 of its atom's shortest bond.", "A label such as Cr1 counts that element's sites, in the structure's order.", "The values with spin–orbit coupling rest on a further run, with no atom moved and the spins started along c. All the others leave it out.", "Few compounds of Pa have been made, so a missing competing phase is likelier than usual.", "In our tests on oxides, the gap in r²SCAN with a U missed measured ones by 0.5 eV on average, and was about as often too wide as too narrow."], "caution": "Some of these results are doubtful; see the notes after them.", "values": {"magnetic_order": "ferrimagnetic", "kind_of_order_is_decided_in_this_method": true, "net_moment_μB_per_formula_unit": 1.0, "magnetisation_T": 0.078, "site_moments_μB": {"Ni": -1.76, "Cr1": 1.44, "Cr2": 0.83, "Pa": 0.08, "O2": -0.04}, "with_spin_orbit": {"sizes_of_spin_moments_μB": {"Ni": 1.75, "Cr": {"from": 0.83, "to": 1.44}}, "net_spin_moment_μB_per_formula_unit": 1.0}, "without_it_on_the_same_k_points": {"sizes_of_spin_moments_μB": {"Ni": 1.76, "Cr": {"from": 0.83, "to": 1.44}}, "net_spin_moment_μB_per_formula_unit": 1.0}, "list_of_orders": [{"order": "the ground state's order (spins opposed in all of the Cr1–Ni pairs at 3.20 Å, all of the Cr2–Ni pairs at 3.77 Å and all of the Cr1–Ni pairs at 4.83 Å)", "energy_meV_per_magnetic_atom": -13.0}, {"order": "spins opposed in all of the Cr1–Ni pairs at 3.20 Å, half of the Cr2–Ni pairs at 3.77 Å and half of the Cr1–Ni pairs at 4.83 Å", "energy_meV_per_magnetic_atom": -6.6}, {"order": "spins opposed in all of the Cr1–Ni pairs at 3.20 Å, half of the Cr2–Ni pairs at 3.77 Å and none of the Cr1–Ni pairs at 4.83 Å", "energy_meV_per_magnetic_atom": -6.6}, {"order": "parallel spins", "energy_meV_per_magnetic_atom": 0}]}, "structure": {"cell": {"a": 6.833, "c": 6.403}, "sites": [["Ni", "2a", 0, 0, 0], ["Cr", "2b", 0, 0, 0.5], ["Cr", "2c", 0, 0.5, 0.25], ["Pa", "2d", 0, 0.5, 0.75], ["O", "8i", 0.1945, 0, 0.3249], ["O", "8i", 0.3095, 0, 0.9237]], "relaxed_in": "r²SCAN+U (U = 2.4 eV on Ni and 1 eV on Cr)", "starting_structure": "a calculated one from the Alexandria database"}, "ground_state": {"method": "r²SCAN+U", "program": "dft", "energy_above_hull_meV_per_atom": 220}, "notes_on_the_results": {"notes": ["By their coarse meshes of k-points, the list's energies can be several meV off.", "Spins are opposed in all of the Cr1–Ni pairs at 3.20 Å and in none of the Cr1–Cr2 pairs at 3.77 Å. The pairs that O bridges at over 140° are Cr–O–Ni at 3.77 Å (153°), all opposed.", "This is the lowest state found from 18 collinear starts. The list's distances and energies, per Ni or Cr atom, are from rougher runs with fewer k-points, on the structure relaxed from parallel spins. With the two compared states relaxed and with the full k-points, this state lies 14.1 meV per Ni or Cr atom below parallel spins. The list leaves out further states, from −5.1 up.", "The electrons with a U may settle in several states, and this is the lowest that a search found in this cell."]}}